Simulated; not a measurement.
{"formula": "C26H18I2N2Pd", "space_group": "P-1", "property": "spin–orbit splittings at the band edges", "method": {"name": "r²SCAN with spin–orbit coupling", "program": "dft", "known_error": "In our tests on 11 semiconductors with no atom heavier than tellurium, r²SCAN's split-off energies were typically 5% under the measured ones (in Carrier and Wei, arXiv:cond-mat/0403409), while its gaps are usually too narrow, and its spin splittings have had only one test against measurement (Sakano et al., arXiv:1205.3005)."}, "notes": ["The bands, and so the gap, were made self-consistent with spin–orbit coupling, with no atom moved.", "The crystal has an inversion, which with time reversal keeps every level twofold, so no band's spins are split.", "Coordinates of k are in the reciprocal axes of the conventional cell.", "The remaining notes are on the crystal's structure and ground state.", "With spin–orbit coupling a gap in r²SCAN+rVV10 is usually too narrow, so it needn't be nearer the real one than the gap without."], "caution": "The crystal's structure or ground state is in some doubt; see the notes after the results.", "structure": {"cell": {"a": 8.782, "b": 8.919, "c": 9.134, "alpha": 113.68, "beta": 116.22, "gamma": 95.32}, "sites": [["N", "2i", 0.0233, 0.0887, 0.2567], ["H", "2i", 0.0418, 0.325, 0.73], ["H", "2i", 0.2688, 0.854, 0.4248], ["H", "2i", 0.2903, 0.1408, 0.0292], ["H", "2i", 0.3321, 0.1671, 0.2804], ["H", "2i", 0.3573, 0.4916, 0.8823], ["H", "2i", 0.3684, 0.4506, 0.1341], ["H", "2i", 0.384, 0.615, 0.4339], ["H", "2i", 0.4389, 0.7873, -0.0171], ["H", "2i", 0.4476, 0.9243, 0.2817], ["Pd", "1a", 0, 0, 0], ["C", "2i", 0.0375, 0.2582, 0.5985], ["C", "2i", 0.1205, 0.8683, 0.562], ["C", "2i", 0.1244, 0.9517, 0.7353], ["C", "2i", 0.1797, 0.2054, 0.4152], ["C", "2i", 0.1897, 0.2972, 0.5909], ["C", "2i", 0.2774, 0.9161, 0.5589], ["C", "2i", 0.2872, 0.0772, 0.8985], ["C", "2i", 0.338, 0.2399, 0.4115], ["C", "2i", 0.3546, 0.423, 0.7522], ["C", "2i", 0.4323, 0.0377, 0.7195], ["C", "2i", 0.4365, 0.1178, 0.8904], ["C", "2i", 0.4955, 0.3601, 0.5709], ["C", "2i", 0.4955, 0.5454, 0.257], ["I", "2i", 0.0469, 0.7075, 0.9846]], "relaxed_in": "r²SCAN+rVV10", "starting_structure": "a measured one from the Crystallography Open Database"}, "values": {"r²SCAN_gap_without_the_coupling_eV": 1.81, "r²SCAN_gap_with_the_coupling_eV": 1.66, "valence_top_at": "near k = (0.5, −0.08, 0.04)", "conduction_bottom_at": "zone-boundary point k = (0, 0.5, 0)", "valence_spin_splitting_meV": 0, "valence_spin_splitting_coefficient_α_eV_Å": 0, "conduction_spin_splitting_meV": 0, "conduction_spin_splitting_coefficient_α_eV_Å": 0}, "ground_state": {"method": "r²SCAN+rVV10", "program": "dft", "energy_above_hull_meV_per_atom": 184, "magnetic_order": "none"}, "notes_on_the_results": {"notes": ["Without the coupling, neither edge is a threefold level that lies clear of the other bands, so no split-off energy is given.", "The remaining notes are on the crystal's structure and ground state.", "In our tests on crystals of molecules, so narrow a gap in r²SCAN+rVV10 was typically 25 to 40% narrower than HSE06's."]}, "run_times": {"this_property": ["r²SCAN single point, 2 runs (49 atoms): 14 s (3×3×3 k-mesh) and 34 s (80 k-points) on 16 vCPUs (Intel Xeon).", "r²SCAN single point with band energies, 3 runs (49 atoms, 3×3×3 k-mesh): from 17 s (bands at 30 k-points) to 39 s (bands at 107 k-points) on 16 vCPUs (Intel Xeon), summing to 78 s.", "r²SCAN+SOC single point with band energies (49 atoms, 3×3×3 k-mesh, with a search for the band edges over many further k-points): 33 s on 16 vCPUs (Intel Xeon).", "Together these used 42 vCPU-minutes."]}}